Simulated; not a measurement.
{"formula": "Ba2SrRe2N6", "space_group": "C2/m", "property": "relaxed structure and formation energy", "method": {"name": "r²SCAN", "program": "our DFT code", "known_error": "On compounds other than oxides and halides in our tests, it missed measured formation enthalpies by 0.06 eV per atom and volumes by 1.6% on average. Its competing phases and elements may have used any of our builds. Put on one zero, their energies agreed within 0.13 meV per atom in nine of ten, but about one magnetic run in fifty ended in another state."}, "notes": ["A learned potential took the relaxation's first steps, and DFT finished it. No distortion of lower symmetry was looked for, except any that an order of spins or orbitals brings, so the crystal may be unstable against one.", "The values with spin–orbit coupling rest on a further run, with no atom moved. All the others leave it out. In our tests on six compounds, our DFT code and VASP differed by 0.01 eV per atom on average in the coupling's effect on the formation energy.", "The hull is built from a list of measured and predicted phases of these elements, in the same method. Most of those were relaxed by a learned potential and then loosely by DFT, which in a few left the potential's cell as it was.", "In our tests the cohesive energies of 22 transition metals missed by 0.4 eV per atom on average, and a compound carries its elements' errors in proportion.", "A label such as N1 counts that element's sites, in the structure's order.", "The formation energy is relative to bcc Ba, fcc Sr (ferromagnetic in r²SCAN, unlike the real metal; the moments lower that metal by about 8 meV per Sr atom), hcp Re and N₂ molecules.", "Our list of phases has no other structure of this formula, so none was compared.", "The gap in r²SCAN is typically 20 to 30% too narrow, by our tests."], "values": {"formation_energy_eV_per_atom": -0.848, "energy_above_hull_meV_per_atom": 0, "cohesive_energy_eV_per_atom": 5.37, "band_gap_eV": 1.98, "gap_is_direct": false, "least_direct_gap_eV": 2.21, "density_g_per_cm3": 6.35, "volume_Å3_per_atom": 19.45, "magnetic_order": "none", "formation_energy_with_spin_orbit_eV_per_atom": -0.837, "band_gap_with_spin_orbit_eV": 1.95, "least_direct_gap_with_spin_orbit_eV": 2.17, "dimensions_of_bonding": 3, "is_polar": false, "nearest_neighbours_Å": {"Re–N": 1.77, "Sr–N": 2.55, "Ba–N": 2.87}, "neighbours": {"Ba": "9 N (5 at 2.87 to 2.96 and 4 at 3.38 to 3.44 Å)", "Sr": "6 N (4 at 2.55 and 2 at 2.68 Å) [SrN₆ octahedron, angles 82 to 98°]", "Re": "3 N at 1.77 Å and 1 Re at 2.64 Å [ReN₃, with angles of 112 and 116°]", "N1": "1 Re at 1.77 Å, 1 Sr at 2.68 Å and 3 Ba (1 at 2.90 and 2 at 3.38 Å)", "N2": "1 Re at 1.77 Å, 1 Sr at 2.55 Å and 3 Ba (1 at 2.87, 1 at 2.96 and 1 at 3.44 Å)"}, "shortest_distances_of_other_pairs_Å": {"Ba–Re": 3.46, "Ba–Ba": 3.92, "Sr–Re": 3.95}, "lowest_mixture_of_other_formulas": [{"formula": "BaSrReN3", "space_group": "P6_3/mmc", "share_of_atoms": 0.545, "formation_energy_eV_per_atom": -0.963, "structure_is_from": "Alexandria"}, {"formula": "BaReN3", "space_group": "Pbcm", "share_of_atoms": 0.455, "formation_energy_eV_per_atom": -0.698, "structure_is_from": "our own calculations"}], "energy_above_that_mixture_meV_per_atom": -6}, "structure": {"cell": {"a": 10.943, "b": 6.276, "c": 7.351, "beta": 122.05}, "sites": [["Ba", "4i", 0.2104, 0, 0.691], ["Sr", "2a", 0, 0, 0], ["Re", "4i", 0.4705, 0, 0.3008], ["N", "4i", 0.28, 0, 0.1308], ["N", "8j", 0.0607, 0.2659, 0.299]], "relaxed_in": "r²SCAN", "before_relaxation": {"source": "a calculated one from the Alexandria database", "space_group": "C2/m", "cell": {"a": 11.052, "b": 6.337, "c": 7.42, "beta": 122.01}, "sites": [["Ba", "4i", 0.2118, 0, 0.6912], ["Sr", "2a", 0, 0, 0], ["Re", "4i", 0.4707, 0, 0.3013], ["N", "4i", 0.28, 0, 0.1302], ["N", "8j", 0.0608, 0.2657, 0.2972]]}}, "notes_on_the_results": {"notes": ["Through its 9 N, Ba shares faces with 1 Ba and 1 Sr, edges with 4 Ba, 3 Sr and 3 Re, and corners with 6 Ba and 3 Re. Through its 6 N, Sr shares faces with 2 Ba, edges with 6 Ba, and corners with 6 Re. Through its 3 N, Re shares edges with 3 Ba, and corners with 3 Ba and 3 Sr.", "No moments survive from a start with parallel spins.", "The band gap is indirect, from the zone-boundary point k = (0, 0, 0.5) to a point near k = (0, 0.57, 0). The least direct gap lies at a point near k = (0, 0.69, 0). Here k is in the reciprocal axes of the conventional cell."]}, "run_times": {"relaxation_and_ground_state": ["The learned potential PET-MAD, first guess at the structure, which DFT may not use (11 atoms): 10 s on 4 vCPUs (Intel Xeon).", "Our DFT code, r²SCAN single point, 3 runs (11 atoms): from 6 s (36 k-points) to 31 s (45 k-points, spin-polarised) on 4 vCPUs, summing to 53 s.", "Our DFT code, r²SCAN relaxation (11 atoms, 45 k-points, 7 steps): 15 s on 4 vCPUs (AMD EPYC).", "Our DFT code, r²SCAN single point with band energies (11 atoms, 45 k-points, bands at 110 k-points): 8 s on 16 vCPUs (AMD EPYC).", "Our DFT code, r²SCAN single point with band energies, 2 runs (11 atoms, 45 k-points): 8 s (bands at 15 k-points) and 11 s (bands at 31 k-points) on 4 vCPUs (Intel Xeon).", "Our DFT code, r²SCAN+SOC single point with band energies (11 atoms, 36 k-points, bands at 12 k-points): 7 s on 16 vCPUs (AMD EPYC).", "Together these used 10 vCPU-minutes."]}}